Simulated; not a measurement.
{"reaction": "[Hf(OH)₄(H₂O)₂] + C₆H₆O ⇌ [Hf(C₆H₅O)(OH)₃(H₂O)₂] + H₂O", "what": "Exchange of hydroxide, oxide or water for C₆H₆O, to give Hf(IV) with 1 × phenolate, at a net charge of 0", "ligand": {"name": "phenolate", "as_a_neutral_molecule": "C₆H₆O", "SMILES_without_its_movable_protons,_and_with_its_donors_numbered": "[O-:1]c1ccccc1"}, "about": "An equilibrium in water at 25 °C and infinite dilution, of the sort that decides what wet etches, cleans and polishes dissolve and keep in solution. A complex here has one central atom, and is given in its lowest form found, with whatever number of bound waters that has. Ions and ligands are crossed to fill series, so many of these species would really precipitate, polymerise or react further, or form too slowly to be seen, and none of that is considered.", "series": ["Exchange of hydroxide, oxide or water for C₆H₆O, to give M(IV) with 1 × phenolate, at a net charge of 0", "Exchange of hydroxide, oxide or water for L, with a charge of 0, to give Hf(IV) with 1 × L, at a net charge of 0", "Exchange of hydroxide, oxide or water for C₆H₆O, to give Hf(IV) with n × phenolate, at a net charge of 0", "Exchange of hydroxide, oxide or water for C₆H₆O, to give Hf(IV) with 1 × phenolate, at a net charge of q"], "method": {"solvent": "There are two models of the water, both inside a continuum. The fuller one gives each solute 12 explicit outer waters, beyond any that are bound to its centre. The other has no outer waters. The continuum has no hydrogen bonds, and hydrates small or highly charged ions too weakly, so without outer waters a reaction that neutralises charge is often too favourable by many powers of ten.", "structures": "The learned potential OrbMol-v2, with a cheap continuum and corrections from DFT, searched the number of bound waters, the donors, the protons' places, the shape and the conformation. The lowest forms were then relaxed in B3LYP-D4 by PySCF, in C-PCM water with SMD's radii, with def2-SVP on H to F, def2-TZVP on heavier atoms (less the main groups' f functions), and diffuse functions on N, chalcogens and halogens. They were ranked by their free energy in ωB97M-V, the main method, less 8 kJ/mol for each bound water, which is our estimate of its gain from outer waters. The lowest was given outer waters, as were any close second and any likely form with one or two more bound waters, which may last only among outer ones. The lowest of those was then taken, by that method and the potential's vibrations, or by DFT's own where those were in doubt. It's used in every method. The model with no outer waters uses the form from which that cluster was begun, which needn't be its own lowest. Except under its clusters, a species is described below as it is with no outer waters.", "outer_waters": "The learned potential searched about 250 arrangements of the outer waters on that form, and B3LYP-D4 relaxed the whole of the likeliest cluster in which the solute keeps its protons and ligands. Its vibrations are from one-sided differences of DFT's forces, less the potential's estimate of their anharmonic error. A solute X has the chemical potential of X(H₂O)₁₂, less that of (H₂O)₁₂ at a twelfth of the liquid's concentration. One minimum so stands for the liquid's many arrangements. Bound waters may come off as it relaxes, which leaves more than 12 outer ones, and those further ones are subtracted at water's own chemical potential. The solute's conformation isn't searched again among the waters, so it may keep an inner hydrogen bond that they would really open. A free ligand, or an ion with only water's ligands, usually has the mean of two or three independent searches. Any CCSD(T) value with outer waters is ωB97M-V's, plus what CCSD(T) changes in the reaction without them, in which each proton is for this counted as H₃O⁺ less H₂O. There is none if a species has another form among the waters.", "free_energies": "All methods share the terms for nuclear motion: a rigid rotor with B3LYP-D4's unscaled harmonic vibrations, from differences of its forces, with Grimme's free-rotor entropy for modes under about 100 cm⁻¹. Small imaginary wavenumbers, which waters' nearly free turns often give, count as real. The terms include the spin's multiplicity and the symmetry number, which for a complex and its clusters is that of its donors on the nearest ideal polyhedron, halved if it's chiral and its ligand isn't. A linear complex has the whole molecule's, if that is larger. Other forms, conformers and orbital degeneracy aren't counted. Solutes are at 1 mol/L, and water is the pure liquid.", "stand_ins": "So it searched again, with a closed-shell element standing in for the centre, for the outer waters of [Hf(OH)₄(H₂O)₂], and for the outer waters of [Hf(C₆H₅O)(OH)₃(H₂O)₂]. DFT relaxed both results with the real element, and the second was taken if it was clearly lower or a new form.", "energies": "Final energies are single points by PySCF, in the def2-TZVPD basis with density fitting, in SMD's continuum of water at 25 °C, with SMD18's radii for Br and I and at least 2 Å for each metal. Elements past Kr have def2's scalar-relativistic core potentials, and there is no other relativity, no spin–orbit coupling and no counterpoise correction. The second continuum is C-PCM, with 1.2 times the van der Waals radii (1.32 Å for H, and at least 2.4 Å for metals) and no surface tensions. The values in a vacuum are on the same structures. There most ions with two or more negative charges don't bind their last electrons, which only the basis holds in. CCSD(T) is a composite estimate of its basis limit in a vacuum, with ωB97M-V's solvation energy added: Hartree–Fock in quadruple zeta, MP2's correlation extrapolated from triple and quadruple zeta (both by PySCF), and Psi4's DLPNO-CCSD(T) less its local MP2 in triple zeta, with its normal cut-offs, but for a tight one on pairs and looser ones on triples. The bases are jun-cc-pV(n+d)Z for H, B to F and Al to Cl, cc-pwCVnZ for the d block, and aug-cc-pwCVnZ less its highest diffuse shell for the heavier p block, with core potentials from Cu on. The d block's outer cores and the heavier p block's d shells are correlated, and other cores are frozen. On 14 small reactions of ours, the local approximation was 0.014 eV (0.6% of their mean size) from canonical CCSD(T) on average, and at most 0.04 eV (3%), and bound every complex a little too weakly. ωB97M-V was repeated in def2-QZVPPD, as a check of the basis. Psi4 repeated ωB97M-V as a second code, with PCMSolver's IEF-PCM on the same spheres, in the median of five tilings. It began from PySCF's orbitals in a small basis, and took from PySCF SMD's surface tensions and any core potentials' integrals.", "water": "With outer waters, a water molecule's chemical potential is the step from (H₂O)₁₂ to (H₂O)₁₃, by the means of about 16 searches of each. Without them, it's that of one molecule in the continuum, at 55.34 mol/L.", "properties": "Charges, spins and Wiberg's bond orders are of ωB97M-V's orbitals in SMD, in intrinsic atomic orbitals that are built on the free atoms' Hartree–Fock orbitals. The frontier levels are that calculation's too, where the lowest empty one is often a diffuse state, and the dipole is about the centre of mass.", "tests": "Of 464 species that were searched again with twice the starts, 13 came out over 14 kJ/mol lower with outer waters, which is 2.5 powers of ten in a constant, and 13 as much higher. The largest fall was 25 kJ/mol. Of 925 searches of outer waters on ions that had several, 1 ended over 25 kJ/mol above their middle one, or the lower of two. Such a stray is left out, but wouldn't be noticed in a complex with a ligand, which nearly always has only one. In 189 reactions with no outer waters, ωB97M-V/def2-QZVPPD was 2.9 kJ/mol from the main method on average (4.2% of their free energies' mean size). In 189 reactions with no outer waters, ωB97M-V by Psi4 was 0.9 kJ/mol from the main method on average (1.3% of their free energies' mean size).", "runs": "The runs below include those on rival forms, whose warnings needn't apply to the forms that are used."}, "results": [{"model": "with 12 outer waters", "equation": "[Hf(OH)₄(H₂O)₂] + C₆H₆O ⇌ [Hf(C₆H₅O)(OH)₃(H₂O)₂] + H₂O", "known_error": "We found too few measured constants of this sort to check it. As a rough guide, this is the check of our binding constants. Against 553 binding constants that were measured, or follow from measured constants, ωB97M-V's values with 12 outer waters were 2.5 powers of ten off on average (50% of their mean size), with a mean error of +1.8.", "scatter": "Independent searches of one solute's outer waters scatter by about 6 kJ/mol, which here is a standard deviation of about 1.3 in the value.", "log₁₀ K of exchange": {"ωB97M-V": 2.2, "PBE0-D3(BJ)": 2.0, "r²SCAN-D4": 1.7, "CCSD(T)": 2.4}, "agreement": "The 4 methods agree in sign, and span 0.7, or 32% of ωB97M-V's value. They share the structures and the model of the water, whose errors aren't in that spread."}, {"model": "with no outer waters", "equation": "[Hf(OH)₄(H₂O)₂] + C₆H₆O ⇌ [Hf(C₆H₅O)(OH)₃(H₂O)₂] + H₂O", "known_error": "We found too few measured constants of this sort to check it. As a rough guide, this is the check of our binding constants. Against 553 binding constants that were measured, or follow from measured constants, ωB97M-V's values with no outer waters were 9.3 powers of ten off on average (185% of their mean size), with a mean error of +9.3.", "log₁₀ K of exchange": {"ωB97M-V": 1.0, "PBE0-D3(BJ)": 1.5, "r²SCAN-D4": 1.1, "LC-ωPBE-D3(BJ)": 1.4, "CCSD(T)": 1.3}, "agreement": "The 5 methods agree in sign, and span 0.5, or 50% of ωB97M-V's value. They share the structures and the model of the water, whose errors aren't in that spread.", "in_another_continuum": {"ωB97M-V in C-PCM": 0.7}, "repeats": {"ωB97M-V": 1.03, "ωB97M-V/def2-QZVPPD": 0.97, "ωB97M-V by Psi4": 0.83}}], "free_energy's_parts_kJ_per_mol": {"ωB97M-V energy in a vacuum": -53.1, "ωB97M-V SMD solvation": 26.6, "B3LYP-D4 nuclear motion, with spin and symmetry": 20.6, "total with no outer waters": -5.9, "ωB97M-V change to the model with outer waters": -6.5, "total with 12 outer waters": -12.4}, "species": [{"species": "[Hf(OH)₄(H₂O)₂]", "spin": "singlet", "coordination_number": 6, "shape": "distorted octahedral", "opposite_each_other": ["H₂O and OH", "H₂O and OH", "OH and OH"], "bonds_to_the_centre": [{"donor": "OH", "B3LYP-D4_lengths_Å": [2.021, 2.024, 2.038, 2.04], "ωB97M-V_bond_orders": [0.82, 0.81, 0.76, 0.76]}, {"donor": "H₂O", "B3LYP-D4_lengths_Å": [2.356, 2.368], "ωB97M-V_bond_orders": [0.29, 0.28]}], "ωB97M-V_charges_e": {"Hf": 1.69, "H₂O, on average": 0.17, "OH, on average": -0.51}, "most_positive_proton": {"on": "O", "ωB97M-V_charge_e": 0.435, "B3LYP-D4_bond_length_Å": 0.971}, "ωB97M-V_levels_eV": {"highest filled": -10.552, "lowest empty": 0.599}, "ωB97M-V_dipole_D": 15.72, "ωB97M-V_SMD_solvation_energy_kJ_per_mol": -217.2, "CCSD_T1_diagnostic": 0.015, "B3LYP-D4_zero_point_energy_kJ_per_mol": 253.5, "symmetry_number": 2, "searched": {"relaxations by the learned potential": 264, "constitutions ranked by DFT": 9, "forms that DFT began to relax": 6}, "other_forms": [{"form": "[Hf(OH)₄(H₂O)]", "spin": "singlet", "shape": "trigonal bipyramidal", "donors": {"OH": 4, "H₂O": 1}, "free_energy_above_it_with_no_outer_waters_kJ_per_mol": {"ωB97M-V": 10.7, "PBE0-D3(BJ)": 4.7, "r²SCAN-D4": 11.2, "LC-ωPBE-D3(BJ)": 7.1}}], "its_clusters_with_outer_waters": [{"hydrogen_bonds_given_to_the_outer_waters": 7, "hydrogen_bonds_taken_from_them": 5, "ωB97M-V_charge_on_them_e": 0.03, "B3LYP-D4_bonds_to_the_centre_Å": {"OH": [1.998, 2.036, 2.067, 2.097], "H₂O": [2.283, 2.369]}, "ωB97M-V_chemical_potential_less_that_with_no_outer_waters_kJ_per_mol": -18.2}, {"hydrogen_bonds_given_to_the_outer_waters": 8, "hydrogen_bonds_taken_from_them": 5, "ωB97M-V_charge_on_them_e": 0.0, "B3LYP-D4_bonds_to_the_centre_Å": {"OH": [2.013, 2.021, 2.071, 2.114], "H₂O": [2.293, 2.334]}, "ωB97M-V_chemical_potential_less_that_with_no_outer_waters_kJ_per_mol": -17.4}, {"hydrogen_bonds_given_to_the_outer_waters": 6, "hydrogen_bonds_taken_from_them": 4, "ωB97M-V_charge_on_them_e": 0.13, "B3LYP-D4_bonds_to_the_centre_Å": {"OH": [2.0, 2.057, 2.061, 2.087], "H₂O": [2.28, 2.326]}, "ωB97M-V_chemical_potential_less_that_with_no_outer_waters_kJ_per_mol": -18.5}]}, {"species": "C₆H₆O", "spin": "singlet", "most_positive_proton": {"on": "O", "ωB97M-V_charge_e": 0.419, "B3LYP-D4_bond_length_Å": 0.97}, "ωB97M-V_most_negative_donor's_charge_e": -0.57, "ωB97M-V_levels_eV": {"highest filled": -8.625, "lowest empty": 1.173}, "ωB97M-V_dipole_D": 1.96, "ωB97M-V_SMD_solvation_energy_kJ_per_mol": -23.2, "CCSD_T1_diagnostic": 0.0111, "B3LYP-D4_zero_point_energy_kJ_per_mol": 273.9, "symmetry_number": 1, "searched": {"relaxations by the learned potential": 132, "constitutions ranked by DFT": 1, "forms that DFT began to relax": 1}, "its_clusters_with_outer_waters": [{"hydrogen_bonds_given_to_the_outer_waters": 1, "hydrogen_bonds_taken_from_them": 2, "ωB97M-V_charge_on_them_e": 0.02, "ωB97M-V_chemical_potential_less_that_with_no_outer_waters_kJ_per_mol": 15.0}, {"hydrogen_bonds_given_to_the_outer_waters": 1, "hydrogen_bonds_taken_from_them": 2, "ωB97M-V_charge_on_them_e": 0.0, "ωB97M-V_chemical_potential_less_that_with_no_outer_waters_kJ_per_mol": 13.9}, {"hydrogen_bonds_given_to_the_outer_waters": 1, "hydrogen_bonds_taken_from_them": 2, "ωB97M-V_charge_on_them_e": 0.0, "ωB97M-V_chemical_potential_less_that_with_no_outer_waters_kJ_per_mol": 15.1}]}, {"species": "[Hf(C₆H₅O)(OH)₃(H₂O)₂]", "spin": "singlet", "coordination_number": 6, "shape": "distorted octahedral", "opposite_each_other": ["H₂O and OH", "H₂O and OH", "OH and phenolic O of C₆H₅O"], "bonds_to_the_centre": [{"donor": "phenolic O of C₆H₅O", "B3LYP-D4_lengths_Å": [2.051], "ωB97M-V_bond_orders": [0.66]}, {"donor": "OH", "B3LYP-D4_lengths_Å": [2.016, 2.021, 2.029], "ωB97M-V_bond_orders": [0.83, 0.81, 0.78]}, {"donor": "H₂O", "B3LYP-D4_lengths_Å": [2.343, 2.354], "ωB97M-V_bond_orders": [0.3, 0.28]}], "ωB97M-V_charges_e": {"Hf": 1.69, "C₆H₅O": -0.56, "H₂O, on average": 0.17, "OH, on average": -0.49}, "most_positive_proton": {"on": "O", "ωB97M-V_charge_e": 0.437, "B3LYP-D4_bond_length_Å": 0.971}, "ωB97M-V_levels_eV": {"highest filled": -8.384, "lowest empty": 0.668}, "ωB97M-V_dipole_D": 14.0, "ωB97M-V_SMD_solvation_energy_kJ_per_mol": -183.0, "CCSD_T1_diagnostic": 0.014, "B3LYP-D4_zero_point_energy_kJ_per_mol": 468.8, "symmetry_number": 1, "searched": {"relaxations by the learned potential": 176, "constitutions ranked by DFT": 10, "forms that DFT began to relax": 9}, "other_forms": [{"form": "[Hf(C₆H₅O)(OH)₃(H₂O)₃]", "spin": "singlet", "shape": "pentagonal bipyramidal", "donors": {"phenolic O of C₆H₅O": 1, "OH": 3, "H₂O": 3}, "free_energy_above_it_with_no_outer_waters_kJ_per_mol": {"ωB97M-V": 22.4, "PBE0-D3(BJ)": 31.4, "r²SCAN-D4": 22.9, "LC-ωPBE-D3(BJ)": 30.2}}, {"form": "[Hf(C₆H₅O)(OH)₃(H₂O)]", "spin": "singlet", "shape": "trigonal bipyramidal", "donors": {"phenolic O of C₆H₅O": 1, "OH": 3, "H₂O": 1}, "free_energy_above_it_with_no_outer_waters_kJ_per_mol": {"ωB97M-V": 20.8, "PBE0-D3(BJ)": 15.3, "r²SCAN-D4": 21.2, "LC-ωPBE-D3(BJ)": 17.4}}], "B3LYP-D4_harmonic_wavenumbers_cm⁻¹": "25 49 59 89 98 108 128 139 144 162 172 176 186 190 197 210 214 237 254 266 320 330 349 420 429 432 445 454 527 539 543 550 570 591 615 629 718 788 848 877 924 998 1004 1018 1039 1083 1149 1160 1304 1304 1354 1474 1511 1575 1581 1621 1642 3170 3175 3184 3188 3198 3726 3744 3816 3824 3834 3838 3854", "B3LYP-D4_atoms_Å": "Hf 0.000 0.000 0.000; O -0.592 1.420 -1.357; C -1.581 1.784 -2.182; C -2.654 2.571 -1.715; C -3.690 2.937 -2.580; C -3.678 2.532 -3.920; C -2.611 1.755 -4.389; C -1.571 1.382 -3.534; H -2.655 2.898 -0.672; H -4.513 3.549 -2.201; H -4.489 2.822 -4.592; H -2.587 1.436 -5.434; H -0.733 0.784 -3.902; O -2.302 0.052 0.430; O 1.898 -0.263 -0.642; O -0.164 -1.687 1.116; O -0.695 -1.422 -1.742; O 0.424 1.250 1.525; H -2.765 -0.775 0.640; H -2.888 0.549 -0.167; H 2.135 -0.806 -1.407; H -0.954 -2.212 1.300; H -1.131 -2.255 -1.501; H -1.211 -1.051 -2.478; H 0.489 2.209 1.422", "its_clusters_with_outer_waters": [{"hydrogen_bonds_given_to_the_outer_waters": 4, "hydrogen_bonds_taken_from_them": 5, "ωB97M-V_charge_on_them_e": -0.04, "B3LYP-D4_bonds_to_the_centre_Å": {"phenolic O of C₆H₅O": [2.04], "OH": [2.031, 2.031, 2.075], "H₂O": [2.276, 2.33]}, "ωB97M-V_chemical_potential_less_that_with_no_outer_waters_kJ_per_mol": -18.9}], "the_first_cluster's_B3LYP-D4_atoms_Å": "Hf 0.000 0.000 0.000; O -0.015 1.312 -1.562; C -0.595 1.579 -2.740; C -1.809 2.293 -2.796; C -2.431 2.531 -4.025; C -1.857 2.071 -5.216; C -0.642 1.374 -5.164; C -0.012 1.130 -3.942; H -2.254 2.655 -1.866; H -3.375 3.082 -4.051; H -2.347 2.256 -6.175; H -0.180 1.013 -6.087; H 0.930 0.578 -3.897; O -2.245 0.042 -0.373; O 1.989 -0.407 0.061; O -0.501 -1.582 1.246; O -0.136 -1.580 -1.707; O -0.101 1.339 1.523; H -2.811 -0.731 -0.078; H -2.550 0.284 -1.262; H 2.411 -0.785 -0.735; H -1.431 -1.796 1.406; H -0.180 -2.497 -1.330; H -0.907 -1.495 -2.340; H -0.063 2.298 1.407; O -0.073 -3.842 -0.183; H -0.072 -3.086 0.458; H -0.945 -4.248 0.002; O -2.191 -1.408 -3.407; H -3.074 -1.408 -2.960; H -2.132 -0.556 -3.866; O 0.050 -2.065 3.811; H -0.014 -1.874 2.836; H 1.001 -2.270 3.970; O -1.424 0.396 3.763; H -0.985 0.786 2.967; H -0.853 -0.368 3.987; O -3.790 -1.910 0.502; H -3.828 -1.628 1.453; H -3.398 -2.816 0.537; O -2.116 -3.690 3.539; H -1.258 -3.231 3.736; H -2.260 -4.313 4.267; O 3.515 -0.618 2.248; H 4.431 -0.689 1.939; H 2.962 -0.552 1.419; O -3.581 -1.300 3.149; H -3.159 -2.155 3.386; H -2.871 -0.633 3.309; O -2.616 -4.389 0.910; H -3.195 -5.165 0.876; H -2.420 -4.245 1.868; O 2.767 -2.488 4.079; H 3.077 -1.855 3.381; H 3.032 -3.364 3.761; O 2.538 -1.488 -2.563; H 1.568 -1.580 -2.435; H 2.868 -2.398 -2.613; O -4.639 -1.549 -2.145; H -4.483 -1.639 -1.180; H -5.173 -0.745 -2.238"}], "run_times": ["a search by a learned potential (OrbMol-v2, with a cheap continuum), with single points by B3LYP-D4 in C-PCM water in PySCF, 3 runs (3 to 18 atoms): 18 to 164 s each on 8 vCPUs (AMD EPYC).", "relaxation of the likeliest forms by B3LYP-D4 in C-PCM water, in PySCF, 2 runs (18 to 28 atoms): 314 to 1,241 s each on 8 vCPUs (AMD EPYC, Intel Xeon).", "a search by a learned potential (OrbMol-v2, with a cheap continuum), with single points and forces by B3LYP-D4 in C-PCM water in PySCF, 2 runs (21 to 31 atoms): 214 to 904 s each on 8 vCPUs (AMD EPYC).", "relaxation of the likeliest forms by B3LYP-D4 in C-PCM water, in PySCF, 2 runs (3 to 13 atoms): 17 to 45 s each on 4 vCPUs (AMD EPYC).", "vibrations by B3LYP-D4 in C-PCM water, in PySCF, 3 runs (3 to 13 atoms): 5 to 464 s each on 4 vCPUs (AMD EPYC).", "def2-TZVPD single points in PySCF, in four functionals in SMD water, and in ωB97M-V also in C-PCM and a vacuum, 8 runs (3 to 25 atoms): 11 to 1,065 s each on 4 vCPUs (AMD EPYC).", "vibrations by B3LYP-D4 in C-PCM water, in PySCF, 4 runs (15 to 28 atoms): 211 to 1,038 s each on 16 vCPUs (AMD EPYC, Intel Xeon).", "a search for forms with more bound waters by a learned potential (OrbMol-v2, with a cheap continuum), with single points by B3LYP-D4 in C-PCM water in PySCF, 2 runs (21 to 31 atoms): 96 to 200 s each on 8 vCPUs (AMD EPYC, Intel Xeon).", "a search of outer waters by a learned potential (OrbMol-v2, with a cheap continuum), 7 runs (49 to 61 atoms): 500 to 1,601 s each on 32 vCPUs (AMD EPYC, Intel Xeon).", "relaxation with outer waters by B3LYP-D4 in C-PCM water, in PySCF, 11 runs (49 to 61 atoms): 419 to 2,222 s each on 16 vCPUs (AMD EPYC, Intel Xeon).", "a search of outer waters by a learned potential (OrbMol-v2, with a cheap continuum), with a closed-shell stand-in for the centre, 4 runs (51 to 61 atoms): 645 to 1,184 s each on 32 vCPUs (AMD EPYC, Intel Xeon).", "vibrations with outer waters by B3LYP-D4 in C-PCM water, in PySCF, 12 runs (49 to 61 atoms): 1,506 to 2,508 s each on 32 vCPUs (AMD EPYC, Intel Xeon).", "def2-TZVPD single points in PySCF, in three functionals in SMD water, 6 runs (49 to 51 atoms): 775 to 1,152 s each on 16 vCPUs (AMD EPYC, Intel Xeon).", "def2-TZVPD single points in PySCF, in four functionals in SMD water, and in ωB97M-V also in C-PCM and a vacuum (28 atoms): 743 s on 8 vCPUs (AMD EPYC).", "def2-TZVPD single points in PySCF, in three functionals in SMD water (61 atoms): 1,235 s on 32 vCPUs (Intel Xeon).", "ωB97M-V/def2-QZVPPD single point in SMD water, in PySCF, 3 runs (3 to 15 atoms): 8 to 213 s each on 4 vCPUs (AMD EPYC, Intel Xeon).", "ωB97M-V/def2-QZVPPD single point in SMD water, in PySCF (25 atoms): 322 s on 16 vCPUs (AMD EPYC)."]}